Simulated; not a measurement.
{"formula": "RbBeTiTe3", "space_group": "P2_1/m", "property": "band gap", "method": {"name": "HSE06, without phonons or spin–orbit coupling", "program": "dft", "known_error": "In our tests on 44 magnetic insulators of 3d metals, HSE06 missed the measured gap, mostly an edge of absorption, by 0.7 eV on average, and was usually too wide."}, "notes": ["Spin–orbit coupling, which is left out, may narrow this gap.", "In our tests on 257 tellurides, it took 0.2 eV off the gap in the median, and up to 0.6.", "HSE06 can hold up moments and open a false gap in a compound that is really a metal, as many with one d electron or a mixed valence are.", "HSE06 with spin–orbit coupling isn't set up here for magnets.", "The remaining notes are on the crystal's structure and ground state.", "r²SCAN+rVV10 can give a metal moments that are too large, or that the real one lacks, and can choose the wrong order."], "caution": "Some of these results are doubtful; see the notes after them.", "structure": {"cell": {"a": 9.787, "b": 4.022, "c": 10.019, "beta": 113.42}, "sites": [["Rb", "2e", 0.1943, 0.25, 0.2372], ["Be", "2e", 0.0773, 0.25, 0.596], ["Ti", "2e", 0.6417, 0.25, 0.1229], ["Te", "2e", 0.1423, 0.25, 0.8563], ["Te", "2e", 0.5296, 0.25, 0.8255], ["Te", "2e", 0.8008, 0.25, 0.4556]], "relaxed_in": "r²SCAN+rVV10", "starting_structure": "a calculated one from the Alexandria database"}, "values": {"band_gap_eV": 0.81, "gap_type": "direct", "valence_top_at": "Γ", "conduction_bottom_at": "Γ", "least_direct_gap_eV": 0.81, "band_gap_with_spin_orbit_eV": null}, "ground_state": {"method": "r²SCAN+rVV10", "program": "dft", "energy_above_hull_meV_per_atom": 24, "band_gap_eV": 0.0, "band_gap_with_spin_orbit_eV": 0.0, "magnetic_order": "ferromagnetic", "kind_of_order_is_decided_in_this_method": false}, "notes_on_the_results": {"notes": ["Both edges belong to the majority spin.", "HSE06's state is the lower of two that were found with the d or f orbitals filled differently, by 8 meV per atom.", "The structure was relaxed as a metal's, since r²SCAN+rVV10 leaves it no gap.", "The remaining notes are on the crystal's structure and ground state.", "The magnetic order is undecided, since the lowest states are too close to rank with confidence.", "The ground state's bands, in r²SCAN+rVV10, touch or overlap only slightly, and that functional can close a real gap."]}, "run_times": {"this_property": ["HSE06 single point with band energies (12 atoms, 48 k-points, bands at 6 k-points, spin-polarised): 68 s on 16 vCPUs (Intel Xeon).", "HSE06 single point with band energies, 2 runs (12 atoms, 48 k-points, spin-polarised): 96 s (bands at 7 k-points) and 1.8 min (bands at 6 k-points) on 32 vCPUs (Intel Xeon).", "PBEsol+U single point, 2 runs (12 atoms, 12 k-points, spin-polarised): 13 to 15 s each on 4 vCPUs (Intel Xeon).", "PBEsol+U search for the lowest filling of the orbitals (12 atoms, 12 k-points, spin-polarised, light settings): 2.9 min on 4 vCPUs (Intel Xeon).", "Together these used 2.3 vCPU-hours."]}}